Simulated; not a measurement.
{"formula": "Tl2NpCl6", "space_group": "P2_1/c", "property": "Mössbauer parameters", "of": {"nucleus": "237Np"}, "method": {"name": "r²SCAN", "program": "dft", "known_error": "In our tests its isomer shifts missed 6 measured ones by 6 mm/s on average, of a range of 92."}, "notes": ["The parameters are for atoms at rest. They are calculated with harder PAW data than usual. Velocities are for the γ ray of 59.54 keV. They are calculated without the U, on the structure and in the magnetic order that r²SCAN+U gave. The coupling is eQVzz, for the ground level's tabulated quadrupole moment Q of +3886 mb (Stone, IAEA, INDC(NDS)-0833, 2021).", "The isomer shift is against NpAl₂, from the density at the nucleus by a straight line that is fitted to the measured shifts of 6 sites. So few sites, of which only one is in a metal, make the known error itself unsure. The one of Np(VI) was missed by 16 mm/s when it was left out of the fit. We haven't compared this nucleus's calculated couplings with measured ones.", "Spin–orbit coupling is left out, which can move the gradients at and beside Tl and Np. In our tests it moved some heavy elements' by next to nothing, and Bi's in Bi₂Se₃ by over half.", "The gradients are those of the magnetic state, whose order, uneven filling of the orbitals or slight distortion can give a site a gradient or an asymmetry that the structure's symmetry forbids.", "The remaining notes are on the crystal's structure and ground state.", "The ground state's moments on neptunium are the spins alone, without the orbital moments that spin–orbit coupling brings. The real moments on neptunium, and their order, may be quite different, or they may vanish.", "With spin–orbit coupling a gap in r²SCAN+U is usually too narrow, so it needn't be nearer the real one than the gap without.", "r²SCAN+U can choose the wrong magnetic order, or give one to a crystal that really has none."], "caution": "The crystal's structure or ground state is in some doubt; see the notes after the results.", "values": {"sites": {"Np": {"isomer_shift_mm_per_s": -5, "quadrupole_coupling_mm_per_s": null}}}, "structure": {"cell": {"a": 7.154, "b": 8.202, "c": 12.021, "beta": 123.49}, "sites": [["Tl", "4e", 0.2761, 0.087, 0.7455], ["Np", "2a", 0, 0, 0], ["Cl", "4e", 0.1533, 0.0314, 0.2525], ["Cl", "4e", 0.2207, 0.7263, 0.0501], ["Cl", "4e", 0.3465, 0.1646, 0.0399]], "relaxed_in": "r²SCAN+U (U = 1 eV on Np)", "starting_structure": "a calculated one from the Alexandria database"}, "ground_state": {"method": "r²SCAN+U", "program": "dft", "energy_above_hull_meV_per_atom": 0, "magnetic_order": "ferromagnetic", "kind_of_order_is_decided_in_this_method": false}, "notes_on_the_results": {"notes": ["At Np the calculation gives a quadrupole coupling eQVzz of +4.38 mm/s, from Vzz = +2.24 at 88° to its shortest bond (to Cl) and η = 0.68, with Vzz in 10²¹ V/m².", "No quadrupole coupling is given as a value, since the f shell may be partly filled, and this calculation can't be relied on for which of its orbitals are filled.", "No hyperfine field is given, since at Np it usually comes mostly from the 5f electrons' orbital moment, which needs spin–orbit coupling.", "The remaining notes are on the crystal's structure and ground state.", "The magnetic order is undecided, since the lowest states are too close to rank with confidence. The spins lie 7.2 Å or more apart and hardly couple, so they would be paramagnetic at all but the lowest temperatures.", "The gap depends on the order: in r²SCAN+U and on the same k-points, another state, with opposed spins and no net moment, has a gap that is 0.08 eV wider.", "The electrons with a U may settle in several states, and this is the lowest that a search found in this cell."]}, "run_times": {"this_property": ["r²SCAN single point, 2 runs (18 atoms, spin-polarised): 37 s (24 k-points) and 68 s (72 k-points) on 16 vCPUs (Intel Xeon).", "r²SCAN single point with electric field gradients (18 atoms, 72 k-points, spin-polarised, 800 eV cutoff): 2.2 min on 16 vCPUs (Intel Xeon).", "Together these used 63 vCPU-minutes."]}}